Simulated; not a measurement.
{"formula": "Sc12Co5Bi", "space_group": "Immm", "property": "orbital make-up of the electronic states", "method": {"name": "r²SCAN, with Löwdin's projections of the states", "program": "our DFT code", "known_error": "In our tests on 61 crystals, our DFT code and VASP agreed within 0.05 eV on a centre and 1 point on a share nine times in ten, but another choice of orbitals often changes a share by 10 to 60% of itself, and typically moves a centre by 0.1 eV, or by 0.3 for an early metal's d and 0.7 for a metal's p."}, "notes": ["Our DFT code projects the states on free atoms' orbitals, made orthogonal by Löwdin's method, and our own script averages over energy, so counts and shares are approximate.", "A shell's centre is the mean energy of the middle 80% of its filled states, over all its element's atoms, and its marks are the means around their 10% and 90% points. Its count includes its share of the bonds, so a formally empty shell has one too.", "Energies are from the Fermi level, and states are counted down to −12 eV, or −17 for Sc 3d, Bi 6s and Bi 6p. A shell may have gaps between its marks, so its centre is a mean and needn't be a level. Weight in a distant band can pull a mark far out, and the centre too.", "Densities of states are of both spins, and are converged to about 5%, except beside narrow peaks and in dips. Those at the Fermi level are averaged over about 0.1 eV, so beside a steep edge they take in its tail.", "The rest of the states lies in shells that aren't named, such as most elements' outer s, or in no orbital, as between the atoms. Most metals' empty p shells aren't projected on, so their neighbours' counts and shares take in part of that weight.", "The d shell of Sc is wide enough to take in part of the neighbours' states, so its weight in the filled states and at the Fermi level can be too high.", "These states are calculated without spin–orbit coupling, which would split Bi 6p.", "The remaining notes are on the crystal's structure and ground state.", "r²SCAN can give a metal moments that are too large, or that the real one lacks, and can choose the wrong order."], "caution": "The crystal's structure or ground state is in some doubt; see the notes after the results.", "structure": {"cell": {"a": 8.789, "b": 8.761, "c": 9.205}, "sites": [["Sc", "8l", 0, 0.305, 0.3112], ["Sc", "8m", 0.202, 0, 0.2171], ["Sc", "8n", 0.1823, 0.2776, 0], ["Co", "2a", 0, 0, 0], ["Co", "4e", 0.3689, 0, 0], ["Co", "4j", 0.5, 0, 0.384], ["Bi", "2c", 0.5, 0.5, 0]], "relaxed_in": "r²SCAN", "starting_structure": "a calculated one from the Open Quantum Materials Database"}, "values": {"filled_shells": {"Sc 3d": {"electrons_per_atom": 1.9, "centre_eV": -1.48, "lower_mark_eV": -3.2, "upper_mark_eV": -0.3}, "Co 3d": {"electrons_per_atom": 8.0, "centre_eV": -1.91, "lower_mark_eV": -2.9, "upper_mark_eV": -0.9}, "Bi 6s": {"electrons_per_atom": 1.7, "centre_eV": -11.7, "lower_mark_eV": -11.7, "upper_mark_eV": -9.8}, "Bi 6p": {"electrons_per_atom": 4.1, "centre_eV": -3.3, "lower_mark_eV": -4.5, "upper_mark_eV": -1.4}}, "states_at_the_fermi_level_per_eV_per_atom": 0.61, "mean_states_per_eV_per_atom_in_ranges_from_the_fermi_level": {"−1.5 to 0 eV": 1.06, "−0.3 to 0 eV": 0.46, "0 to 0.3 eV": 0.6, "0 to 1.5 eV": 1.18}, "shares_at_the_fermi_level_percent": {"Sc 3d": 63, "Co 3d": 17, "Bi 6p": 1, "the rest": 20}, "states_at_the_fermi_level_per_eV_per_atom_of_its_element": {"Sc 3d": 0.57, "Co 3d": 0.36, "Bi 6s": 0.007, "Bi 6p": 0.09}}, "ground_state": {"method": "r²SCAN", "program": "our DFT code", "energy_above_hull_meV_per_atom": 0, "magnetic_order": "antiferromagnetic", "kind_of_order_is_decided_in_this_method": false}, "notes_on_the_results": {"notes": ["Within 1.5 eV of the Fermi level the density of states, per eV and atom and averaged over about 0.1 eV, is highest (1.73) at the lower end of that range. Within 1.5 eV of the Fermi level it is lowest (0.42) at −0.20 eV.", "The remaining notes are on the crystal's structure and ground state.", "The magnetic order is undecided, since the lowest states are too close to rank with confidence."]}, "run_times": {"this_property": ["Our DFT code, r²SCAN single point with density of states (36 atoms, 75 k-points, 486-point k-mesh for the density of states, spin-polarised): 12 min on 16 vCPUs (AMD EPYC)."]}}